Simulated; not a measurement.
{"formula": "PdAgSb6", "space_group": "C2/m", "property": "electric field gradients and quadrupole couplings", "method": {"name": "r²SCAN+rVV10", "program": "our DFT code", "known_error": "In our tests on 74 crystals, 83 quadrupole couplings of various elements lay typically 10% from the measured ones, and within 25% four times in five, though small ones can be far off."}, "notes": ["The gradients are for atoms at rest. Vzz is the tensor's principal value of largest size. A coupling is the size of eQVzz/h, for the isotope's tabulated quadrupole moment Q (Stone, IAEA, INDC(NDS)-0833, 2021). A site's number counts its element's sites in the structure's order.", "Spin–orbit coupling is left out, which can move the gradients at and beside Sb. In our tests it moved some heavy elements' by next to nothing, and Bi's in Bi₂Se₃ by over half.", "The gradient at Pd is what is left of large parts that cancel. In our repeats of gradients over 0.3 × 10²¹ V/m² that passed our other checks, our DFT code's and VASP's sizes differed by over a quarter at 3 of 36 sites of Pd and 12 of 55 of Pt."], "caution": "Some of these results are doubtful; see the notes after them.", "structure": {"cell": {"a": 13.561, "b": 9.574, "c": 9.645, "beta": 134.77}, "sites": [["Pd", "4e", 0.25, 0.25, 0], ["Ag", "4f", 0.25, 0.25, 0.5], ["Sb", "4i", 0.1429, 0, 0.2915], ["Sb", "4i", 0.1572, 0, 0.0049], ["Sb", "8j", 0.0072, 0.3482, 0.8574], ["Sb", "8j", 0.1506, 0.1506, 0.6588]], "relaxed_in": "r²SCAN+rVV10", "starting_structure": "a calculated one from the Alexandria database"}, "values": {"sites": {"Pd": {"Vzz_1e21_V_per_m2": 0.63, "asymmetry": 0.69, "isotope": "105Pd", "quadrupole_coupling_size_MHz": 10.0, "highest_NQR_line_MHz": 2.78}, "Ag": {"Vzz_1e21_V_per_m2": 2.56, "asymmetry": 0.22}, "Sb1": {"Vzz_1e21_V_per_m2": 8.35, "asymmetry": 0.34, "Vzz_axis": "along a", "isotope": "121Sb", "quadrupole_coupling_size_MHz": 110, "highest_NQR_line_MHz": 32.2}, "Sb2": {"Vzz_1e21_V_per_m2": 7.62, "asymmetry": 0.97, "isotope": "121Sb", "quadrupole_coupling_size_MHz": 100.0, "highest_NQR_line_MHz": 26.6}, "Sb3": {"Vzz_1e21_V_per_m2": 7.94, "asymmetry": 0.75, "Vzz_axis": "at 87° to its shortest bond (to Pd)", "isotope": "121Sb", "quadrupole_coupling_size_MHz": 104, "highest_NQR_line_MHz": 28.8}, "Sb4": {"Vzz_1e21_V_per_m2": 8.22, "asymmetry": 0.81, "Vzz_axis": "at 87° to its shortest bond (to Pd)", "isotope": "121Sb", "quadrupole_coupling_size_MHz": 108, "highest_NQR_line_MHz": 29.4}}}, "ground_state": {"method": "r²SCAN+rVV10", "program": "our DFT code", "energy_above_hull_meV_per_atom": 85, "magnetic_order": "none"}, "notes_on_the_results": {"notes": ["By Löwdin's projections, Sb1's p orbital along the axis of Vzz holds 1.02 electrons, and the two across it 1.17 each on average; Sb3's p orbital along the axis of Vzz holds 1.01 electrons, and the two across it 1.13 each on average; Sb4's p orbital along the axis of Vzz holds 1.01 electrons, and the two across it 1.14 each on average. These counts move charge from anions to cations, so they compare only between sites with like neighbours, and to about 0.03 electron. In our tests an imbalance of under 0.2 electron followed the gradient poorly.", "At Pd and Ag, a coarser mesh of k-points may change the gradient by up to a quarter, or by 0.04 × 10²¹ V/m² where it is small.", "Where the asymmetry is near 1, Vzz's sign and axis say little."]}, "run_times": {"this_property": ["Our DFT code, r²SCAN+rVV10 single point with electric field gradients, 2 runs (16 atoms): 19 s (500 k-points) and 20 s (192 k-points) on 16 vCPUs.", "Our DFT code, r²SCAN+rVV10 single point (16 atoms, 192 k-points): 44 s on 16 vCPUs (Intel Xeon).", "Together these used 22 vCPU-minutes."]}}